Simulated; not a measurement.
{"step": "SiCH3* → CH3* + Si*", "face": "Cu(111)", "about": "Part of a network of reactions for the thermal atomic layer deposition of Cu on itself. The slab was cut from the crystal at rev-vdW-DF2's lattice (a = 3.608 Å), and is 6.2 Å thick, with its lowest 50% of atoms held. In rev-vdW-DF2's tests of this slab with Cl, CO and an adatom, a finer k-mesh than the energies' moved an energy of adsorption by up to 0.02 eV (1.4%), a wider cell (where the site was the same) by 0.03 eV (2.2%), and more held layers by 0.04 eV (3.0%), where the percentages are of those energies' mean size.", "method": "Plane-wave PAW DFT in our DFT code. rev-vdW-DF2 made the structures and vibrations, from starts that learned potentials proposed, and r²SCAN+rVV10, optB88-vdW and RPBE are single points on those structures. optB88-vdW is close kin to rev-vdW-DF2, so their agreement shows little, and RPBE has no dispersion, so it binds large fragments too weakly. A star marks what is adsorbed. Each fragment is alone in its cell on a clean face, where a film that grows is crowded and rough. Energies are electronic, with no zero-point energy unless they say so. The slab is Cu64, with its lowest 32 atoms held, in a cell of 0.90 nm² by 22.5 Å, with a dipole correction. Its k-mesh is 2×2 shifted for structures and 4×4 shifted for energies, which are extrapolated from a Gaussian smearing of 0.2 eV. Each energy had a search for lower electronic states. rev-vdW-DF2's also tested for a magnet, and the other methods have spin only where it found one. Wavenumbers are with the slab held still, so by the reduced mass the stretch of a bond to one of its atoms is too low, by up to about half where that atom is much the lighter. Reactants and products are each at their lowest found, and apart, from runs that aren't among those timed here. Atoms count as bonded within 1.22 times the sum of their covalent radii plus 0.1 Å, and hollows of different stacking aren't told apart.", "search": "The learned potential PET-MAD began 18 scans and 40 guesses with the bonds half made, and refined the lowest, which it also tried at 24 other places. Another learned potential climbed from 32 copies of the lowest tops. DFT tried 2 of the lowest paths, and a lower one may exist. Moves between sites and conformers are taken to be faster than the step. One calculator jumped between all these structures, which is the likely cause of any warning on its trajectory's energy.", "known_errors": ["Against 15 barriers of small molecules on Ru, Rh, Ir and NiAl, derived from measurements (three are those of functionals that match molecular beams, one of them RPBE), the mean absolute error was 0.41 eV (46% of the mean size) in rev-vdW-DF2, 0.50 (55%) in r²SCAN+rVV10, 0.35 (39%) in optB88-vdW and 0.16 (18%) in RPBE. On average rev-vdW-DF2 put the 7 from the gas 0.56 eV (77%) too low, the 5 splittings on the surface 0.29 eV (31%) too low and the 3 recombinations 0.28 eV (22%) too high. In rev-vdW-DF2, 29 differences between them of over 0.2 eV (0.87 on average) were 58% off, and 86% had the right sign. So rev-vdW-DF2 missed our pass mark (0.2 eV and 25%, with differences under 50% off and 85% right in sign). RPBE met it. Trends between faces are barely tested. No measured case had a halogen, a precursor or a large ligand, or was on Mo or a silicide.", "A random 162 steps were searched again on PET-MAD alone, about three times as hard and from another seed. In rev-vdW-DF2 its top was over 0.1 eV lower (about 14% of a typical barrier) in 24, and that much higher in 11. Only 10 of the lower ones were converged saddles that lead to the products, and those were at most 0.5 eV lower.", "As a test of the program alone, VASP made r²SCAN+rVV10 single points on the same structures for 1099 steps of smaller fragments without spin. Its barriers differed from our DFT code's by a mean 0.004 eV (0.6% of their mean size), and by at most 0.03."], "outcome": "The top is a saddle that was converged on DFT's forces, with a negative curvature along its mode. DFT relaxations from its two sides gave the structures before and after it. Those could stop at 0.05 eV/Å, so either may be a shelf and no true minimum.", "top_above_the_reactants_eV": {"rev-vdW-DF2": 1.53, "r²SCAN+rVV10": 1.64, "optB88-vdW": 1.52, "RPBE": 1.78, "range": "0.26 eV, 16% of their mean size (0.12 eV without RPBE)"}, "reaction_energy_eV": {"rev-vdW-DF2": 1.12, "r²SCAN+rVV10": 1.07, "optB88-vdW": 1.15, "RPBE": 1.45, "range": "0.38 eV, 32% of their mean size (0.08 eV without RPBE)", "signs": "agree"}, "rates": {"about": "By transition-state theory, at kT/h over the highest in free energy of the top and the two sides, with no tunnelling, diffusion or count of equivalent paths. Where two fragments meet, a constant is per site, and is to be multiplied by both coverages. The adsorbate's atoms vibrate harmonically on a rigid slab, with imaginary modes and those under 50 cm⁻¹ raised to that, which understates the entropy of what is loosely bound.", "°C": [200, 300, 400], "forward": {"rev-vdW-DF2_zero_point_change_to_the_top_eV": -0.06, "rev-vdW-DF2_prefactor_over_the_top_at_300_°C_per_s": "4.2e+12", "log10_rate_constant_per_s": {"rev-vdW-DF2": [-3.1, -0.3, 1.6], "r²SCAN+rVV10": [-4.3, -1.3, 0.8], "optB88-vdW": [-3.0, -0.2, 1.7], "RPBE": [-5.8, -2.5, -0.2], "range": [2.8, 2.3, 1.9], "range_without_RPBE": [1.3, 1.1, 0.9]}}, "backward": {"rev-vdW-DF2_zero_point_change_to_the_top_eV": -0.01, "rev-vdW-DF2_prefactor_over_the_top_at_300_°C_per_s": "2.3e+13", "log10_rate_constant_per_s": {"rev-vdW-DF2": [9.0, 9.8, 10.4], "r²SCAN+rVV10": [7.3, 8.4, 9.1], "optB88-vdW": [9.5, 10.2, 10.7], "RPBE": [9.9, 10.6, 11.0], "range": [2.6, 2.2, 1.9], "range_without_RPBE": [2.2, 1.8, 1.6]}}}, "in_rev-vdW-DF2": {"apart": {"SiCH3*": "Si to 3 Cu", "CH3*": "C to 3 Cu", "Si*": "Si to 3 Cu"}, "along_the_path": {"before": {"eV_against_the_top_on_the_structures_mesh": -1.47, "parting_C1–Si5_Å": 1.88, "bonded": "Si to 3 Cu"}, "top": {"eV_against_the_top_on_the_structures_mesh": 0.0, "parting_C1–Si5_Å": 2.73, "bonded": "C to 1 Cu; Si to 3 Cu"}, "after": {"eV_against_the_top_on_the_structures_mesh": -0.33, "parting_C1–Si5_Å": 4.2, "bonded": "C to 2 Cu; Si to 3 Cu"}}, "at_the_top": {"bonds_to_the_slab_Å": {"C1–Cu(s)": [2.06], "Si5–Cu(s)": [2.26, 2.27, 2.44]}, "own_bonds_Å": {"C1–H2": 1.1, "C1–H3": 1.1, "C1–H4": 1.11}, "bader_charge_e": 0.14, "bader_charges_e": {"C1": -0.28, "H2": 0.01, "H3": 0.02, "H4": -0.0, "Si5": 0.39}, "work_function_eV": {"clean": 5.02, "with_it": 4.82}, "d_band_centre_of_the_bonded_atoms_when_clean_eV": -2.44, "largest_move_of_a_slab_atom_Å": 0.31, "wavenumbers_cm-1": "142i 63 72 98 196 283 366 569 643 1131 1363 1375 2858 2949 3032", "structure_Å": "C1 0.00 0.00 2.24; H2 0.61 -0.62 2.92; H3 -0.99 0.15 2.68; H4 0.52 0.98 2.19; Si5 -0.23 -2.68 1.73; Cu(s) -0.23 -0.68 0.31; Cu(s) -1.64 -2.91 -0.04; Cu(s) 1.16 -2.93 -0.05"}}, "run_times": ["a search for a fragment's poses with the learned potential PET-MAD (69 atoms): 102 s on 16 vCPUs (AMD EPYC).", "a search for a step's saddles with the learned potential PET-MAD (69 atoms): 795 s on 16 vCPUs (AMD EPYC).", "rev-vdW-DF2 search for a saddle and its ends in our DFT code, with the learned potential PET-MAD choosing the steps (69 atoms): 1,025 s on 16 vCPUs (Intel Xeon).", "rev-vdW-DF2 relaxation of a slab in our DFT code (64 atoms): 33 s on 16 vCPUs (AMD EPYC).", "rev-vdW-DF2 single point on a slab in our DFT code, with a search for lower electronic states, 3 runs (64 to 69 atoms): 61 to 692 s each on 16 vCPUs (AMD EPYC, Intel Xeon).", "r²SCAN+rVV10 single point on a slab in our DFT code, with a search for lower electronic states, 2 runs (64 to 69 atoms): 156 to 344 s each on 16 vCPUs (AMD EPYC, Intel Xeon).", "optB88-vdW single point on a slab in our DFT code, with a search for lower electronic states, 2 runs (64 to 69 atoms): 51 to 180 s each on 16 vCPUs (AMD EPYC, Intel Xeon).", "RPBE single point on a slab in our DFT code, with a search for lower electronic states, 2 runs (64 to 69 atoms): 42 to 51 s each on 16 vCPUs (AMD EPYC).", "searches for saddles and their ends with a learned potential, and not DFT (69 atoms): 15 s on one shared H100.", "rev-vdW-DF2 force constants of an adsorbate by finite differences in our DFT code (69 atoms): 881 s on 16 vCPUs (Intel Xeon)."]}